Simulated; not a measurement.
{"formula": "CrMnRu2", "space_group": "Amm2", "property": "Bader charges", "method": {"name": "r²SCAN, with Bader's analysis of the density", "program": "our DFT code", "known_error": "In our tests on over 100 crystals, our DFT code's and VASP's mean charges of an element differed by 0.01 e in the median, and by about 0.3 e at most, in perchlorates, where our DFT code's match a calculation with all the electrons."}, "notes": ["A Bader charge is not an oxidation state: in a salt it's usually smaller, and in an alloy it also counts how the atoms share the space.", "Our own script averages the atoms' charges, and gives any maximum of the density on a bond between two like atoms of a non-metal or metalloid to those atoms.", "Electrons between the atoms, as in an electride, count as an atom's unless the density has a maximum there.", "The remaining notes are on the crystal's structure and ground state.", "r²SCAN puts the magnetic metals Cr, Fe and Co too low in energy beside many of their compounds, so one that has been made can seem unstable, most of all where that element is among its competing phases.", "r²SCAN can give a metal moments that are too large, or that the real one lacks, and can choose the wrong order."], "caution": "The crystal's structure or ground state is in some doubt; see the notes after the results.", "values": {"mean_charges_e": {"Cr": 0.61, "Mn": 0.41, "Ru": -0.51}, "mean_basin_volumes_Å3": {"Cr": 10.6, "Mn": 11.0, "Ru": 15.9}}, "structure": {"cell": {"a": 4.063, "b": 2.662, "c": 9.849}, "sites": [["Cr", "2a", 0, 0, 0], ["Mn", "2b", 0.5, 0, 0.131], ["Ru", "2a", 0, 0, 0.7468], ["Ru", "2b", 0.5, 0, 0.3832]], "relaxed_in": "r²SCAN", "starting_structure": "a calculated one from the Alexandria database"}, "ground_state": {"method": "r²SCAN", "program": "our DFT code", "energy_above_hull_meV_per_atom": 141, "magnetic_order": "antiferromagnetic"}, "notes_on_the_results": {"notes": ["The remaining notes are on the crystal's structure and ground state.", "Another structure of this formula, one built by analogy with a form of VMnRu₂, in space group Fm-3m, lies 31 meV per atom below the crystal.", "In its magnetic order, a distortion strains the crystal by up to 0.3% and shifts atoms by up to 0.07 Å, which is averaged out in the structure that is given."]}, "run_times": {"this_property": ["Our DFT code, r²SCAN single point with Bader charges (8 atoms, 780 k-points, spin-polarised): 34 s on 16 vCPUs (AMD EPYC)."]}}